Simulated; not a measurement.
{"formula": "Sr2FeNbO6", "space_group": "P4/mmm", "property": "Bader charges", "method": {"name": "r²SCAN+U (U = 2.5 eV on Fe), with Bader's analysis of the density", "program": "our DFT code", "known_error": "In our tests on over 100 crystals, our DFT code's and VASP's mean charges of an element differed by 0.01 e in the median, and by about 0.3 e at most, in perchlorates, where our DFT code's match a calculation with all the electrons."}, "notes": ["A Bader charge is not an oxidation state: in a salt it's usually smaller, and in an alloy it also counts how the atoms share the space.", "Our own script averages the atoms' charges, and gives any maximum of the density on a bond between two like atoms of a non-metal or metalloid to those atoms.", "The remaining notes are on the crystal's structure and ground state.", "The crystal lies 25 meV per atom above another structure of this formula, one from OQMD in space group I4/m.", "In our tests on oxides, the gap in r²SCAN with a U missed measured ones by 0.5 eV on average, and was about as often too wide as too narrow.", "r²SCAN+U can choose the wrong magnetic order, or give one to a crystal that really has none."], "structure": {"cell": {"a": 5.63, "c": 3.992}, "sites": [["Sr", "2e", 0, 0.5, 0.5], ["Fe", "1a", 0, 0, 0], ["Nb", "1c", 0.5, 0.5, 0], ["O", "1b", 0, 0, 0.5], ["O", "1d", 0.5, 0.5, 0.5], ["O", "4j", 0.2547, 0.2547, 0]], "relaxed_in": "r²SCAN+U (U = 2.5 eV on Fe)", "starting_structure": "a calculated one from the Alexandria database"}, "values": {"mean_charges_e": {"Sr": 1.64, "Fe": 1.93, "Nb": 2.84, "O": -1.34}, "mean_basin_volumes_Å3": {"Sr": 16.2, "Fe": 7.4, "Nb": 8.5, "O": 13.0}}, "ground_state": {"method": "r²SCAN+U", "program": "our DFT code", "energy_above_hull_meV_per_atom": 25, "magnetic_order": "antiferromagnetic"}, "run_times": {"this_property": ["Our DFT code, r²SCAN+U single point with Bader charges (20 atoms, 160 k-points, spin-polarised): 46 s on 16 vCPUs (Intel Xeon)."]}}